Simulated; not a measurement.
{"formula": "CsMnAcBr6", "space_group": "P-31c", "property": "magnetic ground state among collinear orders", "method": {"name": "r²SCAN+U+rVV10 (U = 1.7 eV on Mn)", "program": "dft", "known_error": "On oxides and halides with a U in our tests, it told rightly whether a magnet has a net moment or is an antiferromagnet in 158 of 184, missed measured ordered moments by 0.3 μB on average, and gave an order to 10 of 11 that really have none."}, "notes": ["The moments are spins alone, and a site's is that within a sphere whose radius is about 0.4 of its atom's shortest bond.", "The values with spin–orbit coupling rest on a further run, with no atom moved and the spins started along c. All the others leave it out.", "In our tests on five chlorides and bromides, the gap in r²SCAN with a U was up to 1.5 eV too narrow."], "caution": "Some of these results are doubtful; see the notes after them.", "values": {"magnetic_order": "ferromagnetic", "kind_of_order_is_decided_in_this_method": false, "net_moment_μB_per_formula_unit": 5.0, "magnetisation_T": 0.16, "site_moments_μB": {"Mn": 4.58}, "with_spin_orbit": {"sizes_of_spin_moments_μB": {"Mn": 4.58}, "net_spin_moment_μB_per_formula_unit": 5.0}, "without_it_on_the_same_k_points": {"sizes_of_spin_moments_μB": {"Mn": 4.58}, "net_spin_moment_μB_per_formula_unit": 5.0}, "list_of_orders": [{"order": "spins opposed in 2/3 of the Mn–Mn pairs at 7.48 Å and 1/3 at 8.79 Å", "energy_meV_per_magnetic_atom": -0.1}, {"order": "spins opposed in 2/3 of the Mn–Mn pairs at 7.48 Å and 2/3 at 8.79 Å", "energy_meV_per_magnetic_atom": -0.1}, {"order": "spins opposed in none of the Mn–Mn pairs at 7.48 Å and all at 8.79 Å", "energy_meV_per_magnetic_atom": -0.1}, {"order": "spins opposed in none of the Mn–Mn pairs at 7.48 Å and half at 8.79 Å", "energy_meV_per_magnetic_atom": 0.0}, {"order": "parallel spins", "energy_meV_per_magnetic_atom": 0}]}, "structure": {"cell": {"a": 7.483, "c": 15.306}, "sites": [["Cs", "2b", 0, 0, 0], ["Mn", "2c", "1/3", "2/3", 0.25], ["Ac", "2d", "2/3", "1/3", 0.25], ["Br", "12i", 0.0329, 0.3889, 0.1434]], "relaxed_in": "r²SCAN+U+rVV10 (U = 1.7 eV on Mn)", "starting_structure": "a calculated one from the Alexandria database"}, "ground_state": {"method": "r²SCAN+U+rVV10", "program": "dft", "energy_above_hull_meV_per_atom": 119}, "notes_on_the_results": {"notes": ["By their coarse meshes of k-points, the list's energies can be several meV off.", "The magnetic order is undecided, since the lowest states are too close to rank with confidence. One of them has opposed spins and no net moment, and the values are for another. The spins lie 7.5 Å or more apart and hardly couple, so they would be paramagnetic at all but the lowest temperatures.", "No state is clearly lower than this one, of those found from six collinear starts. The list's distances and energies, per Mn, are from rougher runs with fewer k-points, on the structure relaxed from parallel spins. With the two compared states relaxed and with the full k-points, the lowest of them lies 0.1 meV per Mn below this state, which is too little to count. The gap depends on the order: in r²SCAN+U+rVV10 and on the same k-points, another state, with opposed spins and no net moment, has a gap that is 0.13 eV wider. In the rougher runs, an opposed order at −0.1 meV per Mn has a gap in r²SCAN+U+rVV10 that is 0.20 eV wider than parallel spins'. The list leaves out further states, from 0.0 up."]}}